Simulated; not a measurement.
{"formula": "NiCuAs", "space_group": "P4/nmm", "property": "electric field gradients and quadrupole couplings", "method": {"name": "r²SCAN", "program": "our DFT code", "known_error": "In our tests on 74 crystals, 83 quadrupole couplings of various elements lay typically 10% from the measured ones, and within 25% four times in five, though small ones can be far off."}, "notes": ["The gradients are for atoms at rest. Vzz is the tensor's principal value of largest size. A coupling is the size of eQVzz/h, for the isotope's tabulated quadrupole moment Q (Stone, IAEA, INDC(NDS)-0833, 2021).", "The gradient at Ni is less sure than the known error says. In our repeats of gradients over 0.3 × 10²¹ V/m² that passed our other checks, our DFT code's and VASP's sizes differed by over a quarter at 17 of 48 sites of Ni and 12 of 44 of Ir, against 4% of all others."], "caution": "Some of these results are doubtful; see the notes after them.", "values": {"sites": {"Ni": {"Vzz_1e21_V_per_m2": 1.65, "asymmetry": 0.0, "isotope": "61Ni", "quadrupole_coupling_size_MHz": 6.46, "highest_NQR_line_MHz": 3.23}, "Cu": {"Vzz_1e21_V_per_m2": -2.89, "asymmetry": 0.0, "Vzz_axis": "along c (towards a neighbouring As)", "isotope": "63Cu", "quadrupole_coupling_size_MHz": 15.4, "highest_NQR_line_MHz": 7.68}, "As": {"Vzz_1e21_V_per_m2": -8.45, "asymmetry": 0.0, "isotope": "75As", "quadrupole_coupling_size_MHz": 63.5, "highest_NQR_line_MHz": 31.8}}}, "structure": {"origin_choice": 2, "cell": {"a": 3.738, "c": 5.693}, "sites": [["Ni", "2a", 0.75, 0.25, 0], ["Cu", "2c", 0.25, 0.25, 0.3093], ["As", "2c", 0.25, 0.25, 0.7332]], "relaxed_in": "r²SCAN", "starting_structure": "a calculated one from the Alexandria database"}, "ground_state": {"method": "r²SCAN", "program": "our DFT code", "energy_above_hull_meV_per_atom": 67, "magnetic_order": "none"}, "notes_on_the_results": {"notes": ["By Löwdin's projections, Cu's d orbitals hold 9.73 electrons, and dxy + dx²−y² − (dxz + dyz)/2 − dz² is +0.01, with z along the axis of Vzz. These counts move charge from anions to cations, so they compare only between sites with like neighbours, and to about 0.03 electron. A positive imbalance makes Vzz more positive, but uneven p orbitals, which aren't counted, often outweigh it.", "At Ni and As, a coarser mesh of k-points may change the gradient by up to a quarter, or by 0.04 × 10²¹ V/m² where it is small."]}, "run_times": {"this_property": ["Our DFT code, r²SCAN single point with electric field gradients (6 atoms, 4,840 k-points): 9 s on 16 vCPUs (AMD EPYC).", "Our DFT code, r²SCAN single point with electric field gradients (6 atoms, 2,268 k-points): 25 s on 4 vCPUs (AMD EPYC).", "Our DFT code, r²SCAN single point (6 atoms, 1,210 k-points): 13 s on 4 vCPUs (AMD EPYC).", "Together these used 4.9 vCPU-minutes."]}}